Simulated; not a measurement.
{"formula": "Nd10OSe14", "space_group": "I4_1/acd", "property": "relaxed structure and ground state", "method": {"name": "revPBE+D3", "program": "our DFT code", "in_general": "The crystal is relaxed with density functional theory in our DFT code, a plane-wave PAW code, using revPBE+D3, with spin. That is revPBE, a GGA functional, with the D3(BJ) correction for dispersion forces. DFT starts from a learned potential's guess (PET-MAD or PET-OMat) where that lies near the starting structure, and from the starting structure too where the guess goes far. A few collinear magnetic orders are tried wherever a moment survives, and the relaxation keeps the starting symmetry unless such an order lowers it. All this is at 0 K, for perfectly ordered crystals, without zero-point energy, spin–orbit coupling or a Hubbard U.", "caveats": ["Holding 4f in the core can leave false steps in formation energy against La and Lu, which keep it in the valence. We haven't measured them in revPBE+D3. A frozen 4f shell overstates the lanthanides' contraction. In our r²SCAN tests against measured cells, insulators' volumes were typically 2% too large with Pr or Nd and 1 to 2% too small with Dy to Tm, against 0.5% too large with Y, La or Lu.", "Our PAW files hold the 4f electrons of Nd in the core, as those of a trivalent ion, so its 4f moments and levels are left out unless a method treats that shell by name."]}, "notes": ["Nd is calculated as trivalent, with its 4f electrons held in the core, so their moment and levels are left out. Its PAW file is pslibrary's, regenerated by Quantum ESPRESSO 7.5's atomic code with an added f projector that was set by agreement with VASP.", "Holding 4f in the core can leave false steps in formation energy against La and Lu, which keep it in the valence. We haven't measured them in revPBE+D3. A frozen 4f shell overstates the lanthanides' contraction. In our r²SCAN tests against measured cells, insulators' volumes were typically 2% too large with Pr or Nd and 1 to 2% too small with Dy to Tm, against 0.5% too large with Y, La or Lu."], "structure": {"origin_choice": 2, "cell": {"a": 15.509, "c": 20.517}, "sites": [["Nd", "16f", 0.1316, 0.3816, 0.125], ["Nd", "32g", 0.0035, 0.1206, 0.8096], ["Nd", "32g", 0.131, 0.026, 0.0476], ["O", "8a", 0, 0.25, 0.375], ["Se", "16e", 0.3568, 0, 0.25], ["Se", "32g", 0.0211, 0.1194, 0.5022], ["Se", "32g", 0.0397, 0.0708, 0.1716], ["Se", "32g", 0.1572, 0.0694, 0.9076]], "relaxed_in": "revPBE+D3", "starting_structure": "a measured one from the Crystallography Open Database", "before_relaxation": {"space_group": "I4_1/acd", "origin_choice": 2, "cell": {"a": 15.598, "c": 20.629}, "sites": [["Nd", "16f", 0.1338, 0.3838, 0.125], ["Nd", "32g", 0.0046, 0.1208, 0.8093], ["Nd", "32g", 0.1296, 0.0269, 0.0474], ["O", "8a", 0, 0.25, 0.375], ["Se", "16e", 0.354, 0, 0.25], ["Se", "32g", 0.0225, 0.1188, 0.5024], ["Se", "32g", 0.0388, 0.0706, 0.1716], ["Se", "32g", 0.157, 0.0711, 0.9073]]}}, "values": {"volume_Å3_per_atom": 24.67, "density_g_per_cm3": 6.9, "formation_energy_eV_per_atom": -2.056, "band_gap_eV": 1.4, "least_direct_gap_eV": 1.42, "magnetic_order_without_4f_moments": "none"}, "measured": ["The calculation began from the structure of COD 1508489 (Weber et al., Crystals, 2012, doi:10.3390/cryst2031136)."], "notes_on_the_results": {"notes": ["Relaxed Nd₁₀OSe₁₄: space group I4_1/acd, 100 atoms in the primitive cell, 24.67 Å³ per atom, 6.90 g/cm³", "Neighbours: Nd1 has 8 Se at 2.92 to 3.16 Å. Nd2 has 1 O at 2.42 Å and 7 Se at 2.88 to 3.37 Å [1 more Se at 3.97 Å]. Nd3 has 8 Se (7 at 2.92 to 3.02 and 1 at 3.48 Å) and 1 Nd at 3.77 Å. O has 4 Nd at 2.42 Å. Se1 has 6 Nd (2 at 2.93, 2 at 3.11 and 2 at 3.16 Å). Se2 has 5 Nd at 2.88 to 3.37 Å. Se3 has 5 Nd at 2.92 to 3.07 Å. Se4 has 6 Nd at 2.97 to 3.48 Å.", "Formation energy: −2.056 eV per atom, from double hcp Nd (space group P6_3/mmc), O₂ molecules and trigonal Se (space group P3_121).", "Magnetism: no moments survive from a start with parallel spins. Nd's 4f moment is left out, since its 4f electrons are held in the core.", "Band gap (revPBE+D3): 1.40 eV, indirect, from Γ to a point near k = (0, 0, 0.33). At their nearest, the two edges' k-points lie 0.10 Å⁻¹ apart. The least direct gap is 1.42 eV, at Γ. Here k is in the reciprocal axes of the conventional cell."]}, "run_times": {"this_calculation": ["The learned potential PET-OMat, first guess at the structure, which DFT may not use (100 atoms): 11 s on 4 vCPUs (AMD EPYC).", "Our DFT code, revPBE+D3 single point, 2 runs (100 atoms): 99 s (16 k-points) and 2.6 min (4 k-points, spin-polarised) on 16 vCPUs (AMD EPYC).", "Our DFT code, revPBE+D3 relaxation (100 atoms, 4 k-points, 6 steps): 6.2 min on 16 vCPUs (AMD EPYC).", "Our DFT code, revPBE+D3 single point with band energies, 2 runs (100 atoms, 2×2×2 k-mesh): 4.8 min (bands at 14 k-points) and 8.7 min (bands at 25 k-points) on 16 vCPUs (AMD EPYC).", "s-dftd3, D3 dispersion energies at several volumes (100 atoms): 2 s on 4 vCPUs (AMD EPYC).", "Together these used 6.4 vCPU-hours."]}}